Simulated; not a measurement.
{"formula": "Fe14RhIr", "space_group": "P4/mmm", "property": "relaxed structure and formation energy", "method": {"name": "r²SCAN", "program": "dft", "known_error": "On magnetic metals in our tests, it missed measured formation enthalpies by 0.08 eV per atom and volumes by 2% on average. Its competing phases and elements may have used any of our builds. Put on one zero, their energies agreed within 0.13 meV per atom in nine of ten, but about one magnetic run in fifty ended in another state."}, "notes": ["A learned potential took the relaxation's first steps, and DFT finished it. No distortion of lower symmetry was looked for, except any that an order of spins or orbitals brings, so the crystal may be unstable against one.", "The values with spin–orbit coupling rest on a further run, with no atom moved and the spins started along c. All the others leave it out.", "The hull is built from a list of measured and predicted phases of these elements, in the same method. Most of those were relaxed by a learned potential and then loosely by DFT, which in a few left the potential's cell as it was.", "In our tests the cohesive energies of 22 transition metals missed by 0.4 eV per atom on average, and a compound carries its elements' errors in proportion.", "The states at the Fermi level are averaged over about 0.1 eV.", "A label such as Fe1 counts that element's sites, in the structure's order.", "The formation energy is relative to ferromagnetic bcc Fe, fcc Rh and fcc Ir.", "Our list of phases has no other structure of this formula, so none was compared.", "r²SCAN puts the magnetic metals Cr, Fe and Co too low in energy beside many of their compounds, so one that has been made can seem unstable, most of all where that element is among its competing phases. In our tests, the formation energies of CoSb, Co₂P, Zr₂Co, HfCo₂, FeGe, FeSi and Cr₃Si lay about 0.1 to 0.2 eV per atom above measured ones, but those of Pt's alloys with Cr or Fe (CrPt₃, FePt, FePt₃ and Fe₃Pt) lay about as far below.", "The magnetic orders were compared without spin–orbit coupling, which is strong on Rh and Ir, and can change which is lowest.", "r²SCAN can give a metal moments that are too large, or that the real one lacks, and can choose the wrong order."], "values": {"formation_energy_eV_per_atom": -0.085, "energy_above_hull_meV_per_atom": 5, "cohesive_energy_eV_per_atom": 4.95, "band_gap_eV": 0.0, "states_at_fermi_level_per_eV_per_atom": 0.63, "unenhanced_sommerfeld_coefficient_mJ_per_K2_per_mol_of_atoms": 1.5, "density_g_per_cm3": 9.18, "volume_Å3_per_atom": 12.18, "magnetic_order": "ferromagnetic", "kind_of_order_is_decided_in_this_method": true, "net_moment_μB_per_formula_unit": 39.86, "formation_energy_with_spin_orbit_eV_per_atom": -0.084, "band_gap_with_spin_orbit_eV": 0.0, "states_at_fermi_level_with_spin_orbit_per_eV_per_atom": 0.61, "dimensions_of_bonding": 3, "is_polar": false, "nearest_neighbours_Å": {"Fe–Fe": 2.49, "Fe–Ir": 2.53, "Fe–Rh": 2.53}, "neighbours": {"Fe1": "12 Fe (8 at 2.49 and 4 at 2.90 Å) and 2 Rh at 2.90 Å", "Fe2": "12 Fe (8 at 2.50 and 4 at 2.90 Å) and 2 Ir at 2.90 Å", "Fe3": "10 Fe (8 at 2.53 and 2 at 2.90 Å), 2 Rh at 2.90 Å and 2 Ir at 2.90 Å", "Fe4": "14 Fe (8 at 2.49 and 6 at 2.90 Å)", "Fe5": "12 Fe (6 at 2.49 to 2.53 and 6 at 2.84 to 2.97 Å), 1 Rh at 2.53 Å and 1 Ir at 2.53 Å", "Rh": "14 Fe (8 at 2.53 and 6 at 2.90 Å)", "Ir": "14 Fe (8 at 2.53 and 6 at 2.90 Å)"}, "lowest_mixture_of_other_formulas": [{"formula": "Fe15Ir", "space_group": "Pm-3m", "share_of_atoms": 0.5, "formation_energy_eV_per_atom": -0.048, "structure_is_by_analogy": true}, {"formula": "Fe7Ir", "space_group": "Im-3m", "share_of_atoms": 0.25, "formation_energy_eV_per_atom": -0.096, "structure_is_by_analogy": true}, {"formula": "Fe3Rh", "space_group": "P4/mmm", "share_of_atoms": 0.25, "formation_energy_eV_per_atom": -0.165, "structure_is_from": "Alexandria"}], "energy_above_that_mixture_meV_per_atom": 5}, "structure": {"cell": {"a": 5.793, "c": 5.807}, "sites": [["Fe", "1a", 0, 0, 0], ["Fe", "1c", 0.5, 0.5, 0], ["Fe", "2e", 0, 0.5, 0.5], ["Fe", "2f", 0, 0.5, 0], ["Fe", "8r", 0.2495, 0.2495, 0.2445], ["Rh", "1b", 0, 0, 0.5], ["Ir", "1d", 0.5, 0.5, 0.5]], "relaxed_in": "r²SCAN", "before_relaxation": {"source": "a calculated one from the Alexandria database", "space_group": "P4/mmm", "cell": {"a": 5.785, "c": 5.801}, "sites": [["Fe", "1a", 0, 0, 0], ["Fe", "1c", 0.5, 0.5, 0], ["Fe", "2e", 0, 0.5, 0.5], ["Fe", "2f", 0, 0.5, 0], ["Fe", "8r", 0.2499, 0.2499, 0.2424], ["Rh", "1b", 0, 0, 0.5], ["Ir", "1d", 0.5, 0.5, 0.5]]}}, "run_times": {"relaxation_and_ground_state": ["The learned potential PET-OMat, first guess at the structure, which DFT may not use (16 atoms): 10 s on 4 vCPUs (Intel Xeon).", "r²SCAN single point, 15 runs (16 atoms): from 9 s (48 k-points, spin-polarised) to 46 s (250 k-points, spin-polarised, light settings) on 4 vCPUs (AMD EPYC), summing to 7.4 min.", "r²SCAN single point, 12 runs (spin-polarised): from 13 s (16 atoms, 250 k-points, light settings) to 75 s (32 atoms, 128 k-points, light settings) on 16 vCPUs (AMD EPYC), summing to 8.4 min.", "r²SCAN relaxation, 3 runs (spin-polarised): from 16 s (16 atoms, 200 k-points, 5 steps) to 2.7 min (32 atoms, 175 k-points, 7 steps) on 16 vCPUs (AMD EPYC), summing to 3.3 min.", "r²SCAN single point, 3 runs (16 atoms, 250 k-points, spin-polarised, light settings): 54 s to 2.3 min each on 4 vCPUs (AMD EPYC), summing to 4.3 min.", "r²SCAN single point, 3 runs (spin-polarised, light settings): from 82 s (32 atoms, 128 k-points) to 3.6 min (16 atoms, 250 k-points) on 16 vCPUs (AMD EPYC), summing to 8.1 min.", "r²SCAN single point, with its SCF unconverged, 2 runs (16 atoms, 250 k-points, spin-polarised, light settings): 3.9 to 4.9 min each on 4 vCPUs (AMD EPYC).", "r²SCAN single point with band energies (16 atoms, 1,024 k-points, bands at 115 k-points, spin-polarised): 43 s on 16 vCPUs (AMD EPYC).", "r²SCAN single point with density of states (16 atoms, 5×5×5 k-mesh, 10×10×10 k-mesh for the density of states, spin-polarised): 18 s on 16 vCPUs (AMD EPYC).", "r²SCAN+SOC single point with density of states (16 atoms, 5×5×5 k-mesh, 10×10×10 k-mesh for the density of states): 59 s on 16 vCPUs (AMD EPYC).", "Together these used 7.2 vCPU-hours."]}}